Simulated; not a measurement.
{"formula": "Sr2AgAl3Ge4", "space_group": "P-4m2", "property": "plasma frequency and Fermi velocity", "method": {"name": "r²SCAN", "program": "The DFT code and BoltzTraP2 26.3.1", "known_error": "In our tests on 28 metals, its plasma frequencies missed the measured ones by 13% in the median and were mostly too high, most of all in the magnets Fe and FeSn, at 1.7 and 2.6 times the measured."}, "notes": ["BoltzTraP2 interpolated the bands from 252 irreducible k-points. The sums over the Fermi surface are at 300 K, without spin–orbit coupling. The plasma frequency is Drude's, unscreened. All electrons are taken to have one mean free path λ, which isn't calculated. Correlations that make electrons heavier are left out."], "values": {"plasma_frequency_eV": 4.45, "rms_fermi_velocity_1e5_m_per_s": 8.99, "resistivity_times_mean_free_path_1e-16_ohm_m2": 28.1, "lowest_plasma_frequency_eV": 1.43, "highest_plasma_frequency_eV": 5.36, "resistivity_times_mean_free_path_along_best_axis_1e-16_ohm_m2": 20.7, "resistivity_times_mean_free_path_along_worst_axis_1e-16_ohm_m2": 98.4}, "structure": {"cell": {"a": 4.587, "c": 10.28}, "sites": [["Sr", "2g", 0, 0.5, 0.2544], ["Ag", "1a", 0, 0, 0], ["Al", "1b", 0.5, 0.5, 0], ["Al", "2g", 0, 0.5, 0.6184], ["Ge", "1c", 0.5, 0.5, 0.5], ["Ge", "1d", 0, 0, 0.5], ["Ge", "2g", 0, 0.5, 0.8621]], "relaxed_in": "r²SCAN", "starting_structure": "a calculated one from the Alexandria database"}, "ground_state": {"method": "r²SCAN", "program": "dft", "energy_above_hull_meV_per_atom": 96, "magnetic_order": "none"}, "notes_on_the_results": {"notes": ["The plasma frequency is 5.36 eV in the ab plane and 1.43 along c, with a root mean square of 4.45. On their own k-mesh, these sums have 0.20 states per eV and atom at the Fermi level.", "The resistivity times λ is 20.7 × 10⁻¹⁶ Ω m² in the ab plane and 98.4 along c, with a harmonic mean of 28.1."]}, "run_times": {"this_property": ["r²SCAN single point with band energies (10 atoms, 196 k-points, bands at 50 k-points): 19 s on 4 vCPUs (AMD EPYC).", "r²SCAN single point with band energies, 4 runs (10 atoms, 196 k-points): from 13 s (bands at 252 k-points) to 20 s (bands at 320 k-points) on 16 vCPUs (AMD EPYC), summing to 66 s.", "BoltzTraP2, band interpolation and Boltzmann transport, 3 runs (10 atoms): from 8 s (7 bands, 252 irreducible k-points) to 10 s (7 bands, 105 irreducible k-points) on 4 vCPUs, summing to 27 s.", "Together these used 21 vCPU-minutes."]}}